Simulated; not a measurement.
{"formula": "Mo2NiB2", "space_group": "Immm", "property": "electric field gradients and quadrupole couplings", "method": {"name": "r²SCAN", "program": "our DFT code", "known_error": "In our tests on 74 crystals, 83 quadrupole couplings of various elements lay typically 10% from the measured ones, and within 25% four times in five, though small ones can be far off."}, "notes": ["The gradients are for atoms at rest. Vzz is the tensor's principal value of largest size. A coupling is the size of eQVzz/h, for the isotope's tabulated quadrupole moment Q (Stone, IAEA, INDC(NDS)-0833, 2021).", "The gradient at Ni is less sure than the known error says. In our repeats of gradients over 0.3 × 10²¹ V/m² that passed our other checks, our DFT code's and VASP's sizes differed by over a quarter at 17 of 48 sites of Ni and 12 of 44 of Ir, against 4% of all others."], "caution": "Some of these results are doubtful; see the notes after them.", "values": {"sites": {"Mo": {"Vzz_1e21_V_per_m2": 1.33, "asymmetry": 0.57, "isotope": "95Mo", "quadrupole_coupling_size_MHz": 0.707, "highest_NQR_line_MHz": 0.201}, "Ni": {"Vzz_1e21_V_per_m2": 2.89, "asymmetry": 0.63, "isotope": "61Ni", "quadrupole_coupling_size_MHz": 11.3, "highest_NQR_line_MHz": 6.03}, "B": {"Vzz_1e21_V_per_m2": 0.46, "asymmetry": 0.52, "Vzz_axis": "along b (towards a neighbouring B)", "isotope": "11B", "quadrupole_coupling_size_MHz": 0.456, "highest_NQR_line_MHz": 0.238}}}, "structure": {"cell": {"a": 3.178, "b": 4.542, "c": 7.077}, "sites": [["Mo", "4i", 0, 0, 0.3006], ["Ni", "2b", 0, 0.5, 0.5], ["B", "4g", 0, 0.2971, 0]], "relaxed_in": "r²SCAN", "starting_structure": "a measured one from the Crystallography Open Database"}, "ground_state": {"method": "r²SCAN", "program": "our DFT code", "energy_above_hull_meV_per_atom": 0, "magnetic_order": "none"}, "notes_on_the_results": {"notes": ["By Löwdin's projections, B's p orbital along the axis of Vzz holds 0.83 electrons, and the two across it 0.94 each on average. These counts move charge from anions to cations, so they compare only between sites with like neighbours, and to about 0.03 electron. So small an imbalance says little about the gradient.", "At Mo and Ni, a coarser mesh of k-points may change the gradient by up to a quarter, or by 0.04 × 10²¹ V/m² where it is small."]}, "run_times": {"this_property": ["Our DFT code, r²SCAN single point with electric field gradients (5 atoms, 8,232 k-points): 6 s on 16 vCPUs (AMD EPYC).", "Our DFT code, r²SCAN single point with electric field gradients (5 atoms, 3,600 k-points): 24 s on 4 vCPUs (Intel Xeon).", "Our DFT code, r²SCAN single point (5 atoms, 1,728 k-points): 17 s on 4 vCPUs (Intel Xeon).", "Together these used 4.3 vCPU-minutes."]}}